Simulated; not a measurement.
{"formula": "Ni5GaAs2", "space_group": "Immm", "property": "electric field gradients and quadrupole couplings", "method": {"name": "r²SCAN", "program": "our DFT code", "known_error": "In our tests on 74 crystals, 83 quadrupole couplings of various elements lay typically 10% from the measured ones, and within 25% four times in five, though small ones can be far off."}, "notes": ["The gradients are for atoms at rest. Vzz is the tensor's principal value of largest size. A coupling is the size of eQVzz/h, for the isotope's tabulated quadrupole moment Q (Stone, IAEA, INDC(NDS)-0833, 2021). A site's number counts its element's sites in the structure's order."], "caution": "Some of these results are doubtful; see the notes after them.", "values": {"sites": {"Ni1": {"Vzz_1e21_V_per_m2": 5.07, "asymmetry": 0.85, "isotope": "61Ni", "quadrupole_coupling_size_MHz": 19.8, "highest_NQR_line_MHz": 11.1}, "Ni2": {"Vzz_1e21_V_per_m2": -1.92, "asymmetry": 0.94, "isotope": "61Ni", "quadrupole_coupling_size_MHz": 7.54, "highest_NQR_line_MHz": 4.29}, "Ga": {"Vzz_1e21_V_per_m2": 7.19, "asymmetry": 0.14, "isotope": "69Ga", "quadrupole_coupling_size_MHz": 29.7, "highest_NQR_line_MHz": 14.9}, "As": {"Vzz_1e21_V_per_m2": -12.2, "asymmetry": 0.23, "Vzz_axis": "along c (towards a neighbouring Ni)", "isotope": "75As", "quadrupole_coupling_size_MHz": 92.1, "highest_NQR_line_MHz": 46.4}}}, "structure": {"cell": {"a": 3.617, "b": 5.02, "c": 11.111}, "sites": [["Ni", "2a", 0, 0, 0], ["Ni", "8l", 0, 0.2513, 0.3841], ["Ga", "2d", 0.5, 0, 0.5], ["As", "4i", 0, 0, 0.2083]], "relaxed_in": "r²SCAN", "starting_structure": "a calculated one from the Alexandria database"}, "ground_state": {"method": "r²SCAN", "program": "our DFT code", "energy_above_hull_meV_per_atom": 42, "magnetic_order": "none"}, "notes_on_the_results": {"notes": ["By Löwdin's projections, As's p orbital along the axis of Vzz holds 1.33 electrons, and the two across it 1.18 each on average. These counts move charge from anions to cations, so they compare only between sites with like neighbours, and to about 0.03 electron. In our tests an imbalance of under 0.2 electron followed the gradient poorly.", "The gradient at Ni1 and Ni2 is less sure than the known error says. In our repeats of gradients over 0.3 × 10²¹ V/m² that passed our other checks, our DFT code's and VASP's sizes differed by over a quarter at 17 of 48 sites of Ni and 12 of 44 of Ir, against 4% of all others.", "At Ni1, Ni2 and Ga, a coarser mesh of k-points may change the gradient by up to a quarter, or by 0.04 × 10²¹ V/m² where it is small.", "Where the asymmetry is near 1, Vzz's sign and axis say little."]}, "run_times": {"this_property": ["Our DFT code, r²SCAN single point with electric field gradients, 2 runs (8 atoms): 18 s (1,920 k-points) and 34 s (4,320 k-points) on 16 vCPUs (AMD EPYC).", "Our DFT code, r²SCAN single point (8 atoms, 960 k-points): 39 s on 4 vCPUs (AMD EPYC).", "Together these used 16 vCPU-minutes."]}}